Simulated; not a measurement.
{"reaction": "MoO2Cl2(OMe2) → MoO2Cl2 + Me2O", "what": "Loss of OMe2 from dichloro(dimethyl ether)dioxomolybdenum as a neutral molecule, in the gas", "ligands": {"OMe2": "dimethyl ether"}, "about": "Each species is calculated as one uncharged molecule in vacuum, in its lowest form found, whatever its form in a real solid, liquid or vapour. Molecules are chosen to fill series, and some have never been made.", "series": ["Loss of L from MoO2Cl2L as a neutral molecule, in the gas"], "method": {"program": "The DFT code, in Gaussian basis sets, with all electrons and scalar relativity (X2C).", "structures": "Shapes, conformers and spins were searched with the learned potential OrbMol-v2. The lowest few of each spin were then relaxed in PBE0-D3(BJ), which also gave the harmonic vibrations. That used x2c-TZVPPall on C and H, and the energies' basis on other atoms.", "energies": "Single points on those structures, each with a search for lower electronic states, in x2c-TZVPPall (quadruple zeta from K on) with added diffuse functions, and with no counterpoise correction. Open shells are unrestricted, and so is a singlet where that lowers it. Each species has the spin that is lowest in ωB97M-V, which is the main method. ωB97M(2) is a double hybrid.", "CCSD(T)": "On restricted Hartree–Fock orbitals, in x2c-TZVPPall, plus MP2's change on going to x2c-QZVPPall with added diffuse functions. Hf to Hg instead have cc-pwCVTZ-PP and cc-pwCVQZ-PP, with core potentials. The valence is correlated, with any shells just under it, and the rest is frozen. It isn't extrapolated to a complete basis.", "thermal_terms": "An ideal gas at 1 bar, of rigid rotors with PBE0-D3(BJ)'s unscaled harmonic vibrations. The entropy of modes under about 100 cm⁻¹ is damped by Grimme's formula. Only one conformer counts, so entropies and free energies of floppy molecules are rough. All the methods share these terms, and the spin–orbit shift.", "charges_and_bond_orders": "Intrinsic charges and spin populations come from the DFT code's own form of intrinsic atomic orbitals, and bond orders are Wiberg–Mayer indices in similar orbitals.", "spin_orbit_coupling": "Its shift is that of self-consistent two-component PBE0, in a triple-zeta basis with spin–orbit core potentials on heavy atoms. A light degenerate radical has its first-order lowering instead, and a free F, Cl or Br atom has its hydride's shift plus that lowering (an atom's from the DFT code's built-in PBE atom)."}, "check_against_measurements": "On 25 measured binding enthalpies of neutral ligands (mostly CO on transition metals, and amines and ethers on group 13), ωB97M-V is off by a mean of 13 kJ/mol (12%), and misses the marks that were set beforehand. Its changes between like molecules are 52% off, and 23 of the 27 clear ones have the right sign. The other methods' mean errors are PBE0-D3(BJ) 14% (a miss), r²SCAN-D4 17% (a miss), ωB97M(2) 27% (a miss), CCSD(T) 9.9% on 18. CCSD(T)'s leaves out 2 cases with a free Cu atom or opposed spins, withheld by a rule made after this check showed that such values can be far off.", "check_of_the_search": "Of 139 random reactions that were searched again, with 2.5 times the effort and other random starts, 0 of 263 species and 2 of 32 saddles came out over 4 kJ/mol lower. The largest fall in a barrier was 41 kJ/mol (13%). The reaction enthalpies moved by a mean of 0.1 kJ/mol (0.04%). That leaves out 1 whose repeat hadn't ended.", "products_less_reactants": {"enthalpy_at_298_K_kJ_per_mol": {"ωB97M-V": 45.9, "PBE0-D3(BJ)": 38.8, "r²SCAN-D4": 41.3, "ωB97M(2)": 49.5, "CCSD(T)": 50.6}, "agreement": "The 5 values agree on its sign. They span 12 kJ/mol, or 26% of ωB97M-V's.", "its_parts_kJ_per_mol": {"ωB97M-V electronic energy": 52.9, "spin–orbit shift": 0.0, "PBE0-D3(BJ) zero-point energy": -6.5, "heating to 298 K": -0.5}, "PBE0-D3(BJ)_entropy_at_298_K_J_per_mol_K": 152, "ωB97M-V_Gibbs_energy_at_1_bar_kJ_per_mol": {"298 K": 0, "500 K": -32, "700 K": -63}, "D3(BJ)_dispersion's_part_of_PBE0's_value_kJ_per_mol": 18.0}, "the_broken_bond_in_PBE0-D3(BJ)": {"ligand": "OMe2", "distances_Å": {"Mo–O": 2.488}, "bond_order": 0.14, "relaxed_force_constant_N_per_m": 30, "ligand's_intrinsic_charge_e": 0.07, "ligand's_Bader_charge_e": 0.03, "electronic_energy_to_part_the_unrelaxed_fragments_kJ_per_mol": 71, "their_relaxation_afterwards_kJ_per_mol": {"the rest": -23, "the ligand": -2}}, "ceilings_on_the_rate": {"method": "A rough ceiling, as no path was searched: the equilibrium constant, times the rate at which the two products would rejoin if every collision of hard spheres 5 Å across did so, and at most kT/h. A barrier to rejoining, a change of spin or the need to line up makes the real rate lower, perhaps by powers of ten. It's the forward rate alone, in the high-pressure limit, so a small molecule at a reactor's pressure can be far slower, and a surface far faster. The rates aren't checked against measurements, and an error of 10 kJ/mol changes one 8-fold at 300 °C. The methods share their entropies, whose error can be tenfold too, and isn't in the spread.", "200 °C": {"log10_of_the_rate_per_s": {"ωB97M-V": 12.8, "PBE0-D3(BJ)": 13.0, "r²SCAN-D4": 13.0, "ωB97M(2)": 12.4, "CCSD(T)": 12.3}, "spread_across_methods_in_powers_of_ten": 0.7, "at the cap that kT/h sets": ["PBE0-D3(BJ)", "r²SCAN-D4"], "in_ωB97M-V": {"set_by": "the products' parting", "ΔH_kJ_per_mol": 43, "log10_of_the_prefactor_of_exp(−ΔH/RT)_per_s": 17.6}}, "300 °C": "In every method it's at the cap that kT/h sets, 10^13.1 per s, so the energies don't limit it.", "400 °C": "In every method it's at the cap that kT/h sets, 10^13.1 per s, so the energies don't limit it."}, "species": [{"species": "MoO2Cl2(OMe2)", "name": "dichloro(dimethyl ether)dioxomolybdenum", "formula": "C2H6Cl2MoO3", "spin": "singlet", "starts_relaxed": {"by the learned potential": 40, "by DFT, until clearly higher": 4}, "in_PBE0-D3(BJ)": {"bonds_to_the_centre": [{"ligand": "O", "count": 2, "distances_Å": {"Mo–O": 1.661}, "bond_order": 1.93, "relaxed_force_constant_N_per_m": 870, "ligand's_intrinsic_charge_e": -0.44}, {"ligand": "Cl", "count": 2, "distances_Å": {"Mo–Cl": 2.277}, "bond_order": 0.78, "relaxed_force_constant_N_per_m": 236, "ligand's_intrinsic_charge_e": -0.37}, {"ligand": "OMe2", "count": 1, "distances_Å": {"Mo–O": 2.488}, "bond_order": 0.14, "relaxed_force_constant_N_per_m": 30, "ligand's_intrinsic_charge_e": 0.07}], "angles_degrees": {"Cl–Mo–Cl": [123], "Cl–Mo–O": [78, 99, 100, 113, 114], "O–Mo–O": [81, 104, 175]}, "centre's_charge_e": {"intrinsic": 1.58, "Bader": 2.52}, "dipole_moment_D": 4.38, "highest_filled_level_eV": -8.73, "orbital_gap_eV": 5.67, "zero_point_energy_kJ_per_mol": 240.8, "entropy_at_298_K_J_per_mol_K": 450, "strongest_harmonic_infrared_bands_[cm⁻¹,km/mol]": [[434, 119], [950, 107], [1022, 198], [1063, 113], [3034, 72]], "atoms_Å": "Mo 0.000 0.000 0.000; O 1.357 0.957 0.029; O 0.537 -1.475 0.550; Cl -0.454 0.034 -2.231; Cl -1.274 1.109 1.537; C -2.387 -2.171 0.959; O -2.140 -1.264 -0.104; C -3.335 -0.637 -0.533; H -2.747 -1.636 1.843; H -1.450 -2.671 1.187; H -3.133 -2.906 0.647; H -4.054 -1.395 -0.854; H -3.768 -0.041 0.276; H -3.090 0.006 -1.374"}}, {"species": "MoO2Cl2", "name": "dichlorodioxomolybdenum", "formula": "Cl2MoO2", "spin": "singlet", "starts_relaxed": {"by the learned potential": 16, "by DFT, until clearly higher": 3}, "in_PBE0-D3(BJ)": {"bonds_to_the_centre": [{"ligand": "O", "count": 2, "distances_Å": {"Mo–O": 1.66}, "bond_order": 1.88, "relaxed_force_constant_N_per_m": 878, "ligand's_intrinsic_charge_e": -0.46}, {"ligand": "Cl", "count": 2, "distances_Å": {"Mo–Cl": 2.246}, "bond_order": 0.85, "relaxed_force_constant_N_per_m": 282, "ligand's_intrinsic_charge_e": -0.33}], "angles_degrees": {"Cl–Mo–Cl": [111], "Cl–Mo–O": [110], "O–Mo–O": [107]}, "centre's_charge_e": {"intrinsic": 1.57, "Bader": 2.49}, "dipole_moment_D": 1.17, "highest_filled_level_eV": -9.98, "orbital_gap_eV": 6.18, "zero_point_energy_kJ_per_mol": 24.6, "entropy_at_298_K_J_per_mol_K": 338, "strongest_harmonic_infrared_bands_[cm⁻¹,km/mol]": [[243, 3], [447, 30], [462, 118], [1036, 182], [1073, 121]], "atoms_Å": "Mo 0.000 0.000 0.000; O -0.266 -1.165 -1.152; O -1.480 0.655 0.369; Cl 0.886 -0.942 1.836; Cl 1.343 1.594 -0.836"}}, {"species": "Me2O", "name": "dimethyl ether", "formula": "C2H6O", "smiles": "COC", "spin": "singlet"}], "run_times": ["search over shapes, conformers and spins, with the learned potential OrbMol-v2, 3 runs (5 to 14 atoms): 13 to 80 s each on 4 vCPUs (AMD EPYC).", "PBE0-D3(BJ) relaxations and vibrations, in the DFT code (14 atoms): 490 s on 8 vCPUs (Intel Xeon).", "single points in four functionals, with PBE0's charges and bond orders, in the DFT code (14 atoms): 114 s on 8 vCPUs (AMD EPYC).", "PBE0-D3(BJ) relaxations and vibrations, in the DFT code, 2 runs (5 to 9 atoms): 11 to 180 s each on 4 vCPUs (AMD EPYC).", "single points in four functionals, with PBE0's charges and bond orders, in the DFT code, 2 runs (5 to 9 atoms): 22 to 33 s each on 4 vCPUs (AMD EPYC).", "PBE0 single points without and with spin–orbit coupling, in the DFT code, 3 runs (5 to 14 atoms): 4 to 22 s each on 4 vCPUs (AMD EPYC).", "CCSD(T) in a triple-zeta basis, and MP2 in a quadruple-zeta one, in the DFT code (14 atoms): 262 s on 16 vCPUs (AMD EPYC).", "CCSD(T) in a triple-zeta basis, and MP2 in a quadruple-zeta one, in the DFT code, 2 runs (5 to 9 atoms): 9 to 23 s each on 8 vCPUs (AMD EPYC).", "PBE0-D3(BJ) single points of the two unrelaxed fragments, in the DFT code (5 atoms): 11 s on 4 vCPUs (AMD EPYC)."]}